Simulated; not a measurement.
{"formula": "BaCaGa", "space_group": "I4mm", "property": "relaxed structure and formation energy", "method": {"name": "r²SCAN", "program": "dft", "known_error": "On alloys and other crystals with few anions or none in our tests, it missed measured formation enthalpies by 0.05 eV per atom and volumes by 1.5% on average. Its competing phases and elements may have used any of our builds. Put on one zero, their energies agreed within 0.13 meV per atom in nine of ten, but about one magnetic run in fifty ended in another state."}, "notes": ["A learned potential took the relaxation's first steps, and DFT finished it. No distortion of lower symmetry was looked for, except any that an order of spins or orbitals brings, so the crystal may be unstable against one.", "The hull is built from a list of measured and predicted phases of these elements, in the same method. Most of those were relaxed by a learned potential and then loosely by DFT, which in a few left the potential's cell as it was.", "The states at the Fermi level are averaged over about 0.1 eV.", "The formation energy is relative to bcc Ba, fcc Ca and α-Ga.", "Our list of phases has no other structure of this formula, so none was compared."], "caution": "Some of these results are doubtful; see the notes after them.", "values": {"formation_energy_eV_per_atom": -0.326, "energy_above_hull_meV_per_atom": 46, "cohesive_energy_eV_per_atom": 2.65, "band_gap_eV": 0.0, "states_at_fermi_level_per_eV_per_atom": 0.29, "unenhanced_sommerfeld_coefficient_mJ_per_K2_per_mol_of_atoms": 0.69, "density_g_per_cm3": 3.77, "volume_Å3_per_atom": 36.26, "magnetic_order": "antiferromagnetic", "kind_of_order_is_decided_in_this_method": true, "net_moment_μB_per_formula_unit": 0.0, "dimensions_of_bonding": 3, "is_polar": true, "nearest_neighbours_Å": {"Ca–Ga": 3.15, "Ba–Ga": 3.5}, "neighbours": {"Ba": "4 Ga at 3.50 Å, 5 Ca (1 at 3.71 and 4 at 4.45 Å) and 4 Ba at 3.88 Å", "Ca": "4 Ga at 3.15 Å, 5 Ba (1 at 3.71 and 4 at 4.45 Å) and 4 Ca at 3.88 Å", "Ga": "4 Ca at 3.15 Å and 4 Ba at 3.50 Å"}, "shortest_distances_of_other_pairs_Å": {"Ga–Ga": 3.88}, "energy_above_that_mixture_meV_per_atom": 46}, "structure": {"cell": {"a": 3.884, "c": 14.42}, "sites": [["Ba", "2a", 0, 0, 0], ["Ca", "2a", 0, 0, 0.2572], ["Ga", "2a", 0, 0, 0.6508]], "relaxed_in": "r²SCAN", "before_relaxation": {"source": "a calculated one from the Alexandria database", "space_group": "I4mm", "cell": {"a": 3.943, "c": 14.028}, "sites": [["Ba", "2a", 0, 0, 0], ["Ca", "2a", 0, 0, 0.2621], ["Ga", "2a", 0, 0, 0.6537]]}}, "notes_on_the_results": {"notes": ["Only some starts reach its moments, and DFT often gives such a metal moments that the real one lacks, so this one's may not be real.", "Its electrons could fill whole bands, but these overlap the next by at least 0.76 eV."]}, "run_times": {"relaxation_and_ground_state": ["The learned potential PET-MAD, first guess at the structure, which DFT may not use (3 atoms): 11 s on 4 vCPUs (AMD EPYC).", "r²SCAN single point, 9 runs: from 7 s (3 atoms, 400 k-points, light settings) to 23 s (6 atoms, 200 k-points, spin-polarised, light settings) on 4 vCPUs (AMD EPYC), summing to 2.1 min.", "r²SCAN single point (6 atoms, 288 k-points, spin-polarised, light settings): 24 s on 16 vCPUs (Intel Xeon).", "r²SCAN relaxation (3 atoms, 400 k-points, spin-polarised, 5 steps): 27 s on 4 vCPUs (AMD EPYC).", "r²SCAN relaxation, 4 runs: from 14 s (3 atoms, 1,944 k-points, 5 steps) to 59 s (6 atoms, 972 k-points, spin-polarised, 5 steps) on 16 vCPUs (AMD EPYC), summing to 2.0 min.", "r²SCAN single point with band energies (6 atoms, 972 k-points, bands at 168 k-points, spin-polarised): 35 s on 16 vCPUs (AMD EPYC).", "Together these used 59 vCPU-minutes."]}}